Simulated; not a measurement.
{"formula": "FeNi2Ir", "space_group": "P4/mmm", "property": "magnetocrystalline anisotropy and orbital moments", "method": {"name": "r²SCAN with spin–orbit coupling, by second variation with a local stand-in for r²SCAN's exchange–correlation kernel in the spins' response", "program": "dft", "known_error": "On 20 ferromagnetic metals in our tests, given their measured structures and orders, it had the measured easy direction for 15 and the anisotropy constant within a factor of two for 10, but another order can reverse its sign."}, "notes": ["Orbital moments are means over a site's atoms, within atomic spheres, in second variation, and positive where parallel to the atom's spin.", "With so heavy an element, second variation can be a third off a self-consistent result.", "The finest k-mesh has 23,328 points, with 40 empty bands and a smearing of 0.1 eV.", "The anisotropy is for 0 K, and includes the dipolar energy. We haven't tested the orbital moments against measurements.", "The remaining notes are on the crystal's structure and ground state.", "r²SCAN puts the magnetic metals Cr, Fe and Co too low in energy beside many of their compounds, so one that has been made can seem unstable, most of all where that element is among its competing phases.", "r²SCAN can give a metal moments that are too large, or that the real one lacks, and can choose the wrong order."], "values": {"anisotropy_constant_MJ_per_m3": -1.82, "anisotropy_energy_meV_per_magnetic_atom": -0.18, "easy_plane_at_right_angles_to": "c", "direction_is_clear_of_the_k_point_error": true, "field_that_turns_it_out_of_the_plane_T": 3.5, "spin_magnetisation_T": 1.3, "orbital_moments_μB": {"spins along c": {"Fe": 0.077, "Ni": 0.051, "Ir": 0.058}, "spins along a": {"Fe": 0.059, "Ni": 0.035, "Ir": 0.062}}}, "structure": {"cell": {"a": 3.606, "c": 3.689}, "sites": [["Fe", "1a", 0, 0, 0], ["Ni", "2e", 0, 0.5, 0.5], ["Ir", "1c", 0.5, 0.5, 0]], "relaxed_in": "r²SCAN", "starting_structure": "a calculated one from the Alexandria database"}, "ground_state": {"method": "r²SCAN", "program": "dft", "energy_above_hull_meV_per_atom": 9, "magnetic_order": "ferromagnetic"}, "notes_on_the_results": {"notes": ["Spin–orbit coupling is added to the collinear state by second variation. In r²SCAN the spin moments within atomic spheres are Fe 3.24, Ni 0.86, Ir 0.61 μB. The magnetic atoms are taken to be those of Fe and Ni.", "The spins lie in the plane at right angles to c. Along c they cost 0.181 meV per magnetic atom more, so K = −1.82 MJ/m³, to within about 0.42 from the k-points and their smearing.", "In meV per magnetic atom, the energy along a less that along c is made of −0.184 from spin–orbit coupling in second variation and +0.003 from the dipolar fields of every atom's moment (without a sample's shape). Half the change in each element's spin–orbit energy is Fe +0.167, Ni −0.253, Ir −0.084. That splits what two elements cause together equally between them, and would add up to the first part if second order were exact.", "As a magnet it has no easy axis, and so no magnetic hardness."]}, "run_times": {"this_property": ["r²SCAN single point with force-theorem magnetic anisotropy, 2 runs (4 atoms, 864 k-points, spin-polarised): 19 s and 55 s (6,912-point k-mesh for the non-self-consistent bands) on 4 vCPUs (AMD EPYC).", "r²SCAN single point with force-theorem magnetic anisotropy (4 atoms, 864 k-points, 23,328-point k-mesh for the non-self-consistent bands, spin-polarised): 78 s on 16 vCPUs (AMD EPYC).", "pymatgen, Ewald sums of magnetic dipoles: 1 s on 4 vCPUs (AMD EPYC).", "Together these used 26 vCPU-minutes."]}}